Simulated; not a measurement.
{"formula": "PtAgAu", "space_group": "C2/m", "property": "Mössbauer parameters", "of": {"nucleus": "197Au"}, "method": {"name": "r²SCAN", "program": "dft", "known_error": "Those of linear gold(I) were 11 to 38% too small, and those of square-planar gold(III) up to 1.9 mm/s off, most of all where the measured one is near zero."}, "notes": ["Spin–orbit coupling is left out, which can move the gradients at and beside Pt and Au. In our tests it moved some heavy elements' by next to nothing, and Bi's in Bi₂Se₃ by over half."], "values": {"sites": {"Au": {"isomer_shift_mm_per_s": null, "quadrupole_splitting_mm_per_s": -0.72, "Vzz_1e21_V_per_m2": -6.6, "asymmetry": 0.38, "Vzz_axis": "towards a neighbouring Pt"}}}, "structure": {"cell": {"a": 8.942, "b": 4.131, "c": 5.645, "beta": 107.5}, "sites": [["Pt", "4i", 0.166, 0, 0.0796], ["Ag", "4i", 0.4977, 0, 0.246], ["Au", "4i", 0.1689, 0, 0.5865]], "relaxed_in": "r²SCAN", "starting_structure": "a calculated one from the Alexandria database"}, "ground_state": {"method": "r²SCAN", "program": "dft", "energy_above_hull_meV_per_atom": 52, "magnetic_order": "none"}, "notes_on_the_results": {"notes": ["The parameters are for atoms at rest. Velocities are for the γ ray of 77.3 keV. The splitting has the sign of eQVzz, for the ground level's tabulated quadrupole moment Q of +547 mb (Stone, IAEA, INDC(NDS)-0833, 2021).", "At Au the isomer shift comes out as 0.00 mm/s.", "By Löwdin's projections in the DFT code, Au's d orbitals hold 9.75 electrons, and dxy + dx²−y² − (dxz + dyz)/2 − dz² is +0.03, with z along the axis of Vzz. These counts move charge from anions to cations, so they compare only between sites with like neighbours, and to about 0.03 electron. A positive imbalance makes Vzz more positive, but uneven p orbitals, which aren't counted, often outweigh it.", "The isomer shift is against a source in Pt, from the density at the nucleus by a straight line that is fitted to the measured shifts of 12 sites. It misses those by nearly a fifth of their range, so the shift isn't given as a value."]}, "run_times": {"this_property": ["r²SCAN single point with electric field gradients (6 atoms, 4,320 k-points): 72 s on 16 vCPUs (Intel Xeon).", "r²SCAN single point with electric field gradients on a coarser k-mesh as a check (6 atoms, 1,944 k-points): 29 s on 4 vCPUs (Intel Xeon).", "r²SCAN single point (6 atoms, 972 k-points): 53 s on 4 vCPUs (Intel Xeon).", "Together these used 25 vCPU-minutes."]}}